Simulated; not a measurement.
{"formula": "Ra2ZnPuO6", "space_group": "Fm-3m", "property": "band gap", "method": {"name": "HSE06, without phonons or spin–orbit coupling", "program": "dft", "known_error": "We have no test on such magnets, and in our tests on four magnetic dioxides of actinides HSE06 missed the measured gap by 0.3 eV on average."}, "notes": ["Whether the gap is direct is judged in the zone of the magnetic cell, which is twice as large as the crystal's primitive cell and folds its bands.", "Spin–orbit coupling, which is left out, splits a partly filled f shell, and may change this gap markedly.", "The remaining notes are on the crystal's structure and ground state.", "Nearly all the compounds of Ra from which the hull is built are copies of like elements' compounds, so a missing competing phase is likelier than usual.", "A partly filled 5f shell has several states in r²SCAN, and a calculation can end in one that is up to 0.1 eV per atom above the lowest, with another gap and another ranking of the magnetic orders.", "r²SCAN puts the filled 5f levels of plutonium too high and the empty ones too low, so the real gap may be much wider than r²SCAN's, as it was by 1.5 to 2 eV in our tests of three dioxides.", "r²SCAN can choose the wrong magnetic order, or give one to a crystal that really has none."], "caution": "Some of these results are doubtful; see the notes after them.", "structure": {"cell": {"a": 8.456}, "sites": [["Ra", "8c", 0.25, 0.25, 0.25], ["Zn", "4a", 0, 0, 0], ["Pu", "4b", 0.5, 0.5, 0.5], ["O", "24e", 0.2546, 0, 0]], "relaxed_in": "r²SCAN", "starting_structure": "a guess, made by putting other elements into another crystal's structure, with its cell estimated from like compounds, by learned potentials and a fit to DFT's volumes"}, "values": {"band_gap_eV": 2.68, "gap_type": "direct", "least_direct_gap_eV": 2.68, "band_gap_with_spin_orbit_eV": null}, "ground_state": {"method": "r²SCAN", "program": "dft", "energy_above_hull_meV_per_atom": 0, "band_gap_eV": 0.78, "band_gap_with_spin_orbit_eV": 0.67, "magnetic_order": "antiferromagnetic"}, "notes_on_the_results": {"notes": ["HSE06's state is the lower of two that were found with the d or f orbitals filled differently, by 46 meV per atom.", "HSE06 with spin–orbit coupling isn't set up here for magnets. The change that the coupling makes in r²SCAN would leave a gap of 2.56 eV, but what it does to this partly filled shell there needn't hold in HSE06.", "The remaining notes are on the crystal's structure and ground state.", "The ground state's moments on plutonium are the spins alone, without the orbital moments that spin–orbit coupling brings. The real moments on plutonium, and their order, may be quite different, or they may vanish.", "In its magnetic order, a distortion strains the crystal by up to 0.4%, which is averaged out in the structure that is given."]}, "run_times": {"this_property": ["HSE06 single point with band energies, 2 runs (20 atoms, 25 k-points, bands at 3 k-points, spin-polarised): 7.2 to 11 min each on 32 vCPUs (Intel Xeon).", "PBEsol+U single point, 2 runs (20 atoms, 16 k-points, spin-polarised): 32 to 51 s each on 4 vCPUs (Intel Xeon).", "PBEsol+U search for the lowest filling of the orbitals (20 atoms, 16 k-points, spin-polarised, light settings): 9.3 min on 4 vCPUs (Intel Xeon).", "Together these used 10 vCPU-hours."]}}